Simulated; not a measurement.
{"formula": "In2Si2O7", "space_group": "C2/m", "property": "point defect", "of": {"defect": "Al on Si's site"}, "method": {"name": "r²SCAN supercell at one k-point, searched from several starting structures in PBEsol, relaxed in VASP, given its energies by single points in our DFT code, corrected for its size, and set against HSE06's band edges", "program": "VASP 6.6.1 for the supercells' structures, with our DFT code for their energies, our DFT code for the band edges and the permittivity, and pydefect 0.10.1 for the correction", "known_error": "Twenty-four acceptors' levels were 0.26 eV from measured ones on average, and mostly too deep; formation energies were 0.5 eV off for Schottky and Frenkel pairs, nearly all in halides, and a like calculation of neutral oxygen vacancies was 0.8 eV off. All those tests but the oxygen vacancies' had VASP's energies for the supercells, and not our DFT code's. The cells weren't relaxed again in our DFT code, which would usually change the energies only slightly. A capture's relaxation and emission peak are more sensitive to that."}, "notes": ["Charges from +3 to −1 were calculated, in a supercell of 88 atoms whose images lie 10.3 Å apart. There, at one mean-value k-point, away from Γ, VASP relaxed 13 defect structures with PBEsol, and then, with r²SCAN, the best at each charge that the defect held. A relaxation stops, often at its first step in the second functional, once it is predicted to gain under 4 meV more in the first or 8 meV in the second, and that gain is counted. One that runs out of steps may have up to 50 meV left. The size correction (after Kumagai and Oba) uses a static permittivity of 7.6 to 10.3 by axis.", "This Al has no valence electron left to give once the defect's charge is −1, so at +1 the further holes are on the host's atoms, some of which may have formed a new bond. Only the nearest neighbours are listed, so longer bonds may be left out. HSE06 often makes so wide a gap too narrow, by a few tenths of an eV or, in the widest, by over 2 eV, so levels may lie further from one edge or both than is given, and one just inside the true gap may be missed. The edges' error also passes into the formation energies of charged states, and of those with a shallow or localised carrier.", "The remaining notes are on the crystal's structure and ground state.", "The gap in r²SCAN is typically 20 to 30% too narrow, by our tests."], "caution": "Some of these results are doubtful; see the notes after them.", "values": {"host_band_gap_eV": 4.71, "stable_charges": [0, -1], "further_charges_may_be_stable": true, "transition_levels": [{"charges": "0/-1", "above_valence_band_eV": 1.39, "below_conduction_band_eV": 3.32}], "formation_energy_with_fermi_level_at_valence_band_top_eV": {"0": 2.27, "-1": 3.66}, "formation_energy_with_fermi_level_in_mid_gap_eV": 1.3, "growth_for_these_energies": {"favours_the_defect": "most", "chemical_potentials_from_elements_at_0_K_eV": {"Al": -6.62, "Si": -6.98}, "in_equilibrium_with": ["O₂ gas at 1000 K and 1 bar", "solid In₂O₃ from the Materials Project", "solid Al₂O₃ from the Materials Project"]}, "unpaired_electrons": {"0": 1, "-1": 0}, "capture_of_a_carrier": {"charge_before": 0, "captures": "electron", "zero_phonon_line_eV": 3.32, "relaxation_energy_eV": 1.11, "mean_phonon_energy_meV": 67, "huang_rhys_factor": 16.5, "classical_barrier_to_nonradiative_capture_eV": 1.11, "emission_peak_if_radiative_eV": 2.22, "emission_width_at_300_K_eV": 0.69}}, "structure": {"cell": {"a": 6.65, "b": 8.634, "c": 4.711, "beta": 102.82}, "sites": [["In", "4g", 0, 0.3078, 0], ["Si", "4i", 0.2201, 0, 0.4101], ["O", "2c", 0, 0, 0.5], ["O", "4i", 0.3897, 0, 0.7171], ["O", "8j", 0.2348, 0.1557, 0.2186]], "relaxed_in": "r²SCAN", "starting_structure": "a measured one from the Crystallography Open Database"}, "ground_state": {"method": "r²SCAN", "program": "our DFT code", "energy_above_hull_meV_per_atom": 0, "magnetic_order": "none"}, "notes_on_the_results": {"notes": ["Aligned by the mean electrostatic potential, HSE06's valence-band top lies 0.79 eV below r²SCAN's, and its conduction-band bottom 0.29 eV above r²SCAN's, whose gap is 3.64 eV with the supercell's settings. Unless it is said below, a deep level stays put while those edges move, so its depth changes by that edge's shift.", "The formation energies and levels are from single points in our DFT code with r²SCAN, at the same k-point, on the structures that VASP relaxed: the perfect cell's and the defect's at charges of +1, 0 and −1. The elements' energies are our DFT code's too, as the chemical potentials are. The structures, the spins, the orbitals that decide which states count and the relaxation that follows a capture are VASP's. So are r²SCAN's own gap and band edges above.", "At a charge of −1, it has 4 O at 1.72 to 1.75 Å, where Si had 4 O at 1.63 Å. At a charge of 0, with one unpaired electron and 77% of the atoms' spin on two O, it has 4 O at 1.72 to 1.76 Å, where Si had 4 O at 1.63 Å. At a charge of +1, it has 4 O at 1.74 Å, where Si had 4 O at 1.63 Å.", "At a charge of 0 the defect can capture an electron from the conduction-band bottom, which frees 3.32 eV. The atoms then move, by 2.5 amu^½ Å in mass-weighted distance, and give 1.11 eV to phonons, so the emission peaks at 2.22 eV. Of that relaxation, 0.39 eV is the correction for the cell's size, mostly for the ions' polarisation beyond it. The motion and its forces are only those within the cell. By the forces that set off that motion, the phonons' mean energy is 67 meV, and so the Huang–Rhys factor is 16. That makes the band 0.64 eV wide at half its height in the cold, and 0.69 eV at 300 K. The two states' parabolas cross 1.1 eV up, which is the classical barrier to capture without light. Any error in HSE06's gap passes into these energies. Stiff modes rule the phonons' mean energy, so the Huang–Rhys factor is a lower bound. In our tests in GaN, this method's emission peaks were 0.15 to 0.9 eV too low.", "At a charge of +1, but for the move of the valence-band top to HSE06's, holes are bound hardly more deeply than in the perfect crystal, if at all, and may lie on the host. So that charge isn't counted. Whether a charge more positive than 0 is stable isn't known, since that turns on an energy that this method can't give.", "These numbers aren't settled, and are only for information. With the Fermi level at the valence-band top, the formation energy came out at 1.90 eV at a charge of +1. Counted from the valence-band top, the runs put the level (+1/0) at 0.37 eV.", "O₂ is taken as no richer than at 1000 K and 1 bar, and all else is at 0 K. With the Fermi level less than 1.05 eV below the conduction-band bottom its energy is below zero, so it would form until it had pushed the Fermi level back."]}, "run_times": {"this_property": ["Our DFT code, r²SCAN single point, 5 runs: from 7 s (11 atoms, 80 k-points) to 1.7 min (88 atoms, 1 k-point, charged cell) on 4 vCPUs, summing to 5.2 min.", "Our DFT code, HSE06 single point with band energies (11 atoms, 48 k-points, bands at 3 k-points): 27 s on 16 vCPUs (AMD EPYC).", "Our DFT code, r²SCAN single point with band energies (11 atoms, 144 k-points, bands at 4 k-points): 11 s on 4 vCPUs (AMD EPYC).", "Our DFT code, r²SCAN DFPT Γ-point phonons, permittivity and Born charges with their ground state (11 atoms, 80 k-points, further k-points of its own for the field's response): 21 s on 16 vCPUs (AMD EPYC).", "pydefect, finite-size charge corrections, 15 runs: 1 to 3 s each on 4 vCPUs (AMD EPYC), summing to 30 s.", "Its runs, timed or not, include those on the perfect crystal, and any on an element, but not those behind its hull of competing phases."]}}